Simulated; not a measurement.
{"formula": "ScAl2", "space_group": "Fd-3m", "property": "surface energy and work function", "of": {"face": "(1 0 0)", "termination": "half a plane of Sc, with 2 Al at 0.94 Å beneath it as cut"}, "method": {"name": "r²SCAN on a slab", "program": "dft", "known_error": "In our r²SCAN tests, work functions were 0.2 eV too low on average and up to 0.7 (37 faces of 16 crystals), and five elements' mean surface energies within 21% of measurement; compounds' are untested."}, "notes": ["The surface stress is rough: in our test on one face of a metal, it went from 0.8 to 1.9 N/m with the mesh and the thickness.", "The cut leaves half of one plane on each side, and a face that ends in a whole plane can have very different values.", "The cut breaks 35.0 Sc–Al (3.13 Å), 14.0 Al–Al (2.67 Å) and 7.0 Sc–Sc (3.27 Å) bonds per nm², for the two new faces together.", "The slab is bare and stoichiometric. A learned potential (PET-OMat) chose its cut and starting positions, from which r²SCAN relaxed it. A reconstruction may have been missed, and no other thickness was tried."], "caution": "The crystal's structure or ground state is in some doubt; see the notes after the results.", "values": {"surface_energy_J_per_m2": 1.54, "work_function_eV": 3.62, "tensile_surface_stress_averaged_over_directions_N_per_m": 1.3, "outer_atoms_move_out_from_slab_middle_A": {"Sc": -0.19}}, "structure": {"origin_choice": 2, "cell": {"a": 7.556}, "sites": [["Sc", "8a", 0.125, 0.125, 0.125], ["Al", "16d", 0.5, 0.5, 0.5]], "relaxed_in": "r²SCAN", "starting_structure": "a calculated one from the Materials Project", "slab": {"atoms": 48, "thickness_A": 15.1, "surface_cell": {"a": 7.56, "b": 7.56, "gamma": 90.0}}}, "ground_state": {"method": "r²SCAN", "program": "dft", "energy_above_hull_meV_per_atom": 0, "magnetic_order": "none"}, "notes_on_the_results": {"notes": ["Another cut of this face gives 1.64 J/m², as the mean of its two sides.", "The remaining notes are on the crystal's structure and ground state.", "Learned potentials relaxed some other structures of this formula and put them higher, and DFT didn't calculate them, so one may still be lower."]}, "run_times": {"this_property": ["The learned potential PET-OMat, first guess at the structure, which DFT may not use (6 atoms): 7 s on 4 vCPUs (Intel Xeon).", "The learned potential PET-OMat, screening and relaxations of candidate slabs, 3 runs (at most 112 atoms): from 32 s (1 face) to 76 s (7 faces) on 16 vCPUs, summing to 2.5 min.", "r²SCAN relaxation in a fixed cell, 5 runs (cell with vacuum): from 16 s (24 atoms, 49 k-points, 5 steps) to 41 s (30 atoms, 35 k-points, 6 steps) on 16 vCPUs (AMD EPYC), summing to 2.1 min.", "r²SCAN single point, 6 runs: from 19 s (24 atoms, 121 k-points, cell with vacuum) to 53 s (30 atoms, 88 k-points, cell with vacuum) on 16 vCPUs (AMD EPYC), summing to 2.9 min.", "r²SCAN single point, 3 runs (6 atoms): from 27 s (1,815 k-points) to 50 s (2,200 k-points) on 4 vCPUs (AMD EPYC), summing to 1.8 min.", "Together these used 2.2 vCPU-hours.", "These runs were for 5 cuts of its faces together."]}}